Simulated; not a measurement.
{"formula": "KTlF4", "space_group": "P3_1", "property": "band gap under pressure", "method": {"name": "r²SCAN, from cells of slightly less and more volume with the shape and atoms relaxed, at 0 K", "program": "dft", "known_error": "In our tests of r²SCAN on nine mostly stiff crystals without moments, the gap's dE/d ln V was on average 1.0 eV from the measured one and its dE/dP 7 meV per GPa, though a soft crystal's error per GPa can be many times that."}, "notes": ["The slopes leave out spin–orbit coupling, which can change them.", "The remaining notes are on the crystal's structure and ground state.", "The gap of a halide in r²SCAN is typically 25 to 35% too narrow, by our tests."], "structure": {"cell": {"a": 8.067, "c": 10.193}, "sites": [["K", "3a", 0.0103, 0.1774, 0], ["K", "3a", 0.4999, 0.1488, 0.9761], ["Tl", "3a", 0.1533, 0.494, 0.6491], ["Tl", "3a", 0.3414, 0.3097, 0.319], ["F", "3a", 0.005, 0.6138, 0.7615], ["F", "3a", 0.0547, 0.1909, 0.2593], ["F", "3a", 0.077, 0.7316, 0.1989], ["F", "3a", 0.1296, 0.639, 0.4607], ["F", "3a", 0.2176, 0.0122, 0.4141], ["F", "3a", 0.2111, 0.6016, 0.9804], ["F", "3a", 0.4635, 0.1418, 0.2284], ["F", "3a", 0.5351, 0.1602, 0.7224]], "relaxed_in": "r²SCAN", "starting_structure": "a calculated one from the Materials Project"}, "values": {"gap_slope_with_pressure_meV_per_GPa": 55.5, "gap_slope_with_log_volume_eV": -3.07, "least_direct_gap_slope_with_log_volume_eV": -3.28, "hydrostatic_bulk_modulus_GPa": 55.2}, "ground_state": {"method": "r²SCAN", "program": "dft", "energy_above_hull_meV_per_atom": 0, "band_gap_eV": 3.15, "band_gap_with_spin_orbit_eV": 3.14, "magnetic_order": "none"}, "notes_on_the_results": {"notes": ["With 2% less and more volume (steps of 0.02 in ln V), and the shape and atoms relaxed, the pressure changes by +1.16 and −1.05 GPa, which is a bulk modulus of 55.2 GPa. Each 1% of volume changes a by 0.31% and c by 0.37%.", "The r²SCAN gap changes by +59 meV when squeezed and by −63 meV when stretched, so dE/d ln V is −3.07 eV and dE/dP is 55.5 meV per GPa.", "The least direct gap changes by +64 meV when squeezed and by −67 meV when stretched, so its dE/d ln V is −3.28 eV and its dE/dP is 59.3 meV per GPa."]}, "run_times": {"this_property": ["r²SCAN relaxation in a fixed cell, 5 runs (36 atoms, 81 k-points): from 40 s (3 steps) to 50 s (4 steps) on 16 vCPUs (AMD EPYC), summing to 3.7 min.", "r²SCAN single point with band energies, 3 runs (36 atoms, 18 k-points, bands at 17 k-points): 13 to 15 s each on 16 vCPUs (AMD EPYC), summing to 41 s.", "Together these used 70 vCPU-minutes."]}}